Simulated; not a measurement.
{"formula": "CdTe", "space_group": "P6_422", "property": "surface energy and band edges", "of": {"face": "(1 0 -1 4)", "termination": "CdTe, with CdTe at 0.36 Å and CdTe at 0.73 Å beneath it as cut"}, "method": {"name": "r²SCAN+rVV10 on a slab", "program": "dft"}, "notes": ["The cut breaks 9.4 Cd–Te (2.85 Å) bonds per nm², for the two new faces together.", "The slab is bare and stoichiometric. A learned potential (PET-OMat) chose its cut and starting positions, from which r²SCAN+rVV10 relaxed it, with its middle held.", "The values leave out spin–orbit coupling.", "The remaining notes are on the crystal's structure and ground state.", "A real form can lie above another if it is made at high pressure or temperature. DFT can also misrank two forms, as r²SCAN puts rutile above anatase, and hcp Co above bcc.", "Without spin–orbit coupling, a narrow gap in r²SCAN+rVV10 of a compound of Sb, Te, Hg or Tl can be too wide as well as too narrow."], "caution": "Some of these results are doubtful; see the notes after them.", "structure": {"cell": {"a": 4.526, "c": 10.426}, "sites": [["Cd", "3c", 0.5, 0, 0], ["Te", "3d", 0.5, 0, 0.5]], "relaxed_in": "r²SCAN+rVV10", "starting_structure": "a calculated one from the Materials Project", "slab": {"atoms": 96, "thickness_A": 17.4, "surface_cell": {"a": 9.05, "b": 18.83, "gamma": 90.0}}}, "values": {"surface_energy_J_per_m2": null, "ionisation_energy_eV": null, "electron_affinity_eV": null}, "ground_state": {"method": "r²SCAN+rVV10", "program": "dft", "energy_above_hull_meV_per_atom": 72, "magnetic_order": "none"}, "notes_on_the_results": {"notes": ["More than 3.5 Å below the face, neighbouring atoms move 0.5 Å against each other as the slab relaxes, so it may no longer be a piece of this crystal. So its figures are unreliable, and none is given as a value.", "The remaining notes are on the crystal's structure and ground state.", "The crystal's relaxation began in space group P3_121 with 6 atoms in the primitive cell, and ended within 0.03 Å of the higher symmetry of space group P6_422.", "The crystal lies 72 meV per atom above another structure of this formula, a measured one (COD 9008840) in space group F-43m."], "on_the_method": {"known_error": "None applies, since it gives no value."}}, "run_times": {"this_property": ["The learned potential PET-OMat, first guess at the structure, which DFT may not use (6 atoms): 8 s on 4 vCPUs (AMD EPYC).", "The learned potential PET-OMat, screening and relaxations of candidate slabs, 3 runs (at most 128 atoms): from 58 s (1 face) to 5.9 min (13 faces) on 16 vCPUs (AMD EPYC), summing to 8.7 min.", "r²SCAN+rVV10 relaxation in a fixed cell, 5 runs (cell with vacuum): from 41 s (24 atoms, 15 k-points, 5 steps) to 8.1 min (96 atoms, 6 k-points, 8 steps) on 16 vCPUs (AMD EPYC), summing to 15 min.", "r²SCAN+rVV10 single point, 7 runs: from 17 s (12 atoms, 128 k-points) to 3.0 min (96 atoms, 8 k-points, cell with vacuum) on 16 vCPUs (AMD EPYC), summing to 7.6 min.", "r²SCAN+rVV10 single point, 2 runs (6 atoms): 25 s (189 k-points) and 29 s (231 k-points) on 4 vCPUs (AMD EPYC).", "r²SCAN+rVV10 single point with band energies, 2 runs (cell with vacuum): 2.0 min (42 atoms, 21 k-points, bands at 18 k-points) and 5.9 min (96 atoms, 8 k-points, bands at 10 k-points) on 16 vCPUs (AMD EPYC).", "r²SCAN+rVV10 single point with band energies, 2 runs (6 atoms, bands at 1 k-point): 6 s (144 k-points) and 9 s (72 k-points) on 4 vCPUs (AMD EPYC).", "HSE06 single point with band energies (6 atoms, 72 k-points, bands at 1 k-point): 29 s on 16 vCPUs (AMD EPYC).", "HSE06 single point (30 atoms, 8 k-points, cell with vacuum): 4.3 h on 16 vCPUs (AMD EPYC).", "Together these used 80 vCPU-hours.", "These runs were for 3 cuts of its faces together."]}}